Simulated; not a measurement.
{"property": "core-level binding energies and their shifts (XPS)", "molecule": "Htriaz", "molecule_name": "1,3-diisopropyltriazene", "structure_from": "One conformer of a single free molecule, which r²SCAN+rVV10 in our DFT code relaxed from the learned potential OrbMol's. Some such vapours are largely dimers, and some of these compounds may never have been made.", "definition": "A binding energy is the energy that takes one electron out of that atom's core shell, with the other electrons relaxed and the nuclei held, as in the main line of an X-ray photoelectron spectrum (XPS). It counts from the vacuum level. A shift is this line less the other, so that a positive one is a higher binding energy. Its initial-state part is the change in the depth of the shell's Kohn–Sham level without a hole, and its final-state part is the rest, which is negative where the hole is better screened. Satellites, multiplets and vibrations are left out.", "method": "Plane-wave PAW DFT in VASP 6.6.1, in r²SCAN, HSE06, RPBE and PBEsol, all on that one structure, with a cutoff of 450 eV, real-space projectors, Gaussian smearing of 0.05 eV and a cube 19 Å wide, with the Coulomb kernel cut off. The PAW files are C, N_GW and H. Each energy is the difference of two self-consistent total energies, with and without the hole (ΔSCF). The hole is spherical and has no spin, and the rest of the core is frozen. The runs have no spin. The electron leaves the molecule. With a hole the bands' fillings are held, with few or no empty bands, so VASP's warnings of too few bands and of their order are expected. The energy is minimised until a step gains under 3 meV, or for at most 40 steps (twice, if those still gain over 30), in PBEsol from the ground state's orbitals, and then in each other functional from the last one's. That aims at the state which grows out of the ground state, though where the hole pulls an empty level down, electrons can drift into it. Charges are Bader's, from critic2, and count the hole's own. They're only a rough guide to a shift, since a hole makes its atom's basin swell, and the border between two atoms of one element moves easily.", "scale": "The calculation gives only differences, so each functional is made to match one measured line of each element, which no shift depends on: C 1s at 290.84 eV in CH4 gas (as given by Wang and Chong, 2025); N 1s at 405.52 eV in NH3 gas (as given by Jana and Herbert, 2023).", "known_errors": "Our lab check was on free molecules. r²SCAN missed 90 measured shifts between two gases or two atoms of one by 0.14 eV on average, or 7% of their mean size (HSE06 by 0.16 eV, RPBE by 0.21 eV and PBEsol by 0.17 eV), and by 0.8 at most, and had the right sign in 86 of the 86 of 0.2 eV or more. That met our own marks. On the molecules by which we chose the PAW files, r²SCAN's shifts differed on average from those of all-electron PySCF, whose whole core relaxes, by 0.05 eV for C (1%; 10 molecules; 0.03 eV in the final-state part alone) and 0.04 eV for N (1%; 8 molecules; 0.02 eV in the final-state part alone). A line also depends on its structure: bonds 0.02 Å shorter moved one molecule's Hf 4f by 0.22 eV.", "lines": [{"line": "C 1s", "atom": "C1", "which_is": "C bonded to 3 H and C", "atoms_like_it_with_itself": 2, "bond_lengths_ang": {"H": [1.09, 1.09, 1.09], "C": [1.52]}, "binding_energy_eV": {"r²SCAN": 290.19, "HSE06": 290.22, "RPBE": 290.15, "PBEsol": 290.22}, "shifts": [{"from": "free CH4's C bonded to 4 H", "eV": {"r²SCAN": -0.65, "HSE06": -0.62, "RPBE": -0.69, "PBEsol": -0.62}, "initial-state_part_in_r²SCAN_eV": 0.12, "final-state_part_in_r²SCAN_eV": -0.77}], "in_r²SCAN": {"bader_charge_without_and_with_the_hole_e": [-0.01, -1.1]}}, {"line": "C 1s", "atom": "C2", "which_is": "C bonded to H, N and 2 C", "atoms_like_it_with_itself": 1, "bond_lengths_ang": {"H": [1.1], "N": [1.47], "C": [1.52, 1.52]}, "binding_energy_eV": {"r²SCAN": 290.94, "HSE06": 291.02, "RPBE": 290.86, "PBEsol": 291.02}, "shifts": [{"from": "free CH4's C bonded to 4 H", "eV": {"r²SCAN": 0.1, "HSE06": 0.18, "RPBE": 0.02, "PBEsol": 0.18}, "initial-state_part_in_r²SCAN_eV": 1.22, "final-state_part_in_r²SCAN_eV": -1.12}], "in_r²SCAN": {"bader_charge_without_and_with_the_hole_e": [0.35, -0.76]}}, {"line": "N 1s", "atom": "N3", "which_is": "N bonded to N and C", "atoms_like_it_with_itself": 1, "bond_lengths_ang": {"N": [1.25], "C": [1.47]}, "binding_energy_eV": {"r²SCAN": 404.38, "HSE06": 404.48, "RPBE": 404.26, "PBEsol": 404.48}, "shifts": [{"from": "free NH3's N bonded to 3 H", "eV": {"r²SCAN": -1.14, "HSE06": -1.04, "RPBE": -1.26, "PBEsol": -1.04}, "initial-state_part_in_r²SCAN_eV": 0.89, "final-state_part_in_r²SCAN_eV": -2.03}], "in_r²SCAN": {"bader_charge_without_and_with_the_hole_e": [-0.44, -0.69]}}, {"line": "N 1s", "atom": "N4", "which_is": "N bonded to 2 N", "atoms_like_it_with_itself": 1, "bond_lengths_ang": {"N": [1.25, 1.34]}, "binding_energy_eV": {"r²SCAN": 406.37, "HSE06": 406.57, "RPBE": 406.16, "PBEsol": 406.37}, "shifts": [{"from": "free NH3's N bonded to 3 H", "eV": {"r²SCAN": 0.85, "HSE06": 1.05, "RPBE": 0.64, "PBEsol": 0.85}, "initial-state_part_in_r²SCAN_eV": 2.42, "final-state_part_in_r²SCAN_eV": -1.57}], "in_r²SCAN": {"bader_charge_without_and_with_the_hole_e": [-0.13, -0.43]}}, {"line": "N 1s", "atom": "N5", "which_is": "N bonded to H, N and C", "atoms_like_it_with_itself": 1, "bond_lengths_ang": {"H": [1.02], "N": [1.34], "C": [1.46]}, "binding_energy_eV": {"r²SCAN": 405.4, "HSE06": 405.42, "RPBE": 405.32, "PBEsol": 405.51}, "shifts": [{"from": "free NH3's N bonded to 3 H", "eV": {"r²SCAN": -0.12, "HSE06": -0.1, "RPBE": -0.2, "PBEsol": -0.01}, "initial-state_part_in_r²SCAN_eV": 1.58, "final-state_part_in_r²SCAN_eV": -1.7}], "in_r²SCAN": {"bader_charge_without_and_with_the_hole_e": [-0.79, -0.91]}}, {"line": "C 1s", "atom": "C6", "which_is": "C bonded to H, N and 2 C", "atoms_like_it_with_itself": 1, "bond_lengths_ang": {"H": [1.09], "N": [1.46], "C": [1.52, 1.53]}, "binding_energy_eV": {"r²SCAN": 291.7, "HSE06": 291.74, "RPBE": 291.63, "PBEsol": 291.78}, "shifts": [{"from": "free CH4's C bonded to 4 H", "eV": {"r²SCAN": 0.86, "HSE06": 0.9, "RPBE": 0.79, "PBEsol": 0.94}, "initial-state_part_in_r²SCAN_eV": 1.84, "final-state_part_in_r²SCAN_eV": -0.98}], "in_r²SCAN": {"bader_charge_without_and_with_the_hole_e": [0.44, -0.73]}}, {"line": "C 1s", "atom": "C7", "which_is": "C bonded to 3 H and C", "atoms_like_it_with_itself": 2, "bond_lengths_ang": {"H": [1.09, 1.09, 1.09], "C": [1.53]}, "binding_energy_eV": {"r²SCAN": 290.51, "HSE06": 290.51, "RPBE": 290.47, "PBEsol": 290.54}, "shifts": [{"from": "free CH4's C bonded to 4 H", "eV": {"r²SCAN": -0.34, "HSE06": -0.33, "RPBE": -0.37, "PBEsol": -0.3}, "initial-state_part_in_r²SCAN_eV": 0.41, "final-state_part_in_r²SCAN_eV": -0.75}], "in_r²SCAN": {"bader_charge_without_and_with_the_hole_e": [0.0, -1.11], "range_of_the_like_atoms'_initial-state_shifts_from_this_one_eV": [0.0, 0.13]}}], "agreement_of_the_functionals": {"shifts_whose_sign_they_agree_on": 5, "shifts_whose_sign_they_disagree_on": 0, "other_shifts_within_0.1_eV_of_zero_in_one_or_more": 2, "their_mean_span": "0.18 eV, or 32% of the shifts' mean size"}, "structure": {"about": "In Å. The atoms with lines are numbered.", "atoms": ["C1 0.00 0.00 0.00", "C2 0.86 0.05 1.26", "N3 2.17 -0.54 0.94", "N4 3.09 0.30 1.01", "N5 4.29 -0.18 0.64", "C6 5.45 0.50 1.19", "C7 5.64 0.21 2.67", "C 0.24 -0.76 2.39", "C 6.67 0.11 0.37", "H 0.14 -1.80 2.10", "H -0.75 -0.37 2.63", "H 0.86 -0.71 3.29", "H 1.00 1.09 1.57", "H 0.45 0.59 -0.80", "H -0.10 -1.03 -0.35", "H -1.00 0.40 0.20", "H 4.33 -1.20 0.58", "H 5.25 1.57 1.05", "H 6.53 0.35 -0.68", "H 7.56 0.63 0.74", "H 6.86 -0.96 0.45", "H 6.49 0.77 3.07", "H 4.75 0.49 3.23", "H 5.83 -0.85 2.83"]}, "run_times": ["the ground state of a molecule in VASP, in PBEsol and then RPBE and then r²SCAN and then HSE06 (24 atoms): 288 s on 16 vCPUs (Intel Xeon).", "a core hole of a molecule in VASP, in PBEsol and then RPBE and then r²SCAN and then HSE06, 7 runs (24 atoms): 261 to 372 s each on 16 vCPUs (AMD EPYC, Intel Xeon)."]}